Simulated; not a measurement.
{"formula": "Ga2O3", "space_group": "R3m", "property": "refractive index and optical absorption", "method": {"name": "r²SCAN by independent particles, moved to HSE06's gap, without excitons, local fields, phonons or spin–orbit coupling", "program": "dft", "known_error": "In our tests on 54 crystals with direct gaps over 1.2 eV, it missed the refractive index measured below the gap by 3% on average, while Abbe numbers were about a quarter too high, and absorption near the edge was often only half the measured."}, "notes": ["The onsets share the error of HSE06's gap. In our tests on 31 oxides and halides of Zn, Cd, Ga, In, Ge, Sn or Sb, HSE06's gap was nearly always narrower than the measured one, by 0.55 eV on average.", "The remaining notes are on the crystal's structure and ground state.", "The gap in r²SCAN is typically 20 to 30% too narrow, by our tests."], "caution": "The crystal's structure or ground state is in some doubt; see the notes after the results.", "structure": {"cell": {"a": 3.141, "c": 17.895}, "sites": [["Ga", "3a", 0, 0, 0], ["Ga", "3a", 0, 0, 0.5002], ["O", "3a", 0, 0, 0.1117], ["O", "3a", 0, 0, 0.6648], ["O", "3a", 0, 0, 0.8861]], "relaxed_in": "r²SCAN", "starting_structure": "a calculated one from the Alexandria database"}, "values": {"refractive_index_at_long_wavelengths": 1.91, "electronic_permittivity": 3.66, "refractive_index_at_589_nm": 1.95, "refractive_index_at_589_nm_by_polarisation": {"across c": 1.96, "along c": 1.91}, "birefringence_at_long_wavelengths": 0.058, "birefringence_at_589_nm": 0.053, "abbe_number": 37, "onset_of_direct_absorption_at_1_per_μm_eV": 3.84, "onset_above_band_gap_eV": 0.06, "onset_of_direct_absorption_at_10_per_μm_eV": 4.94, "direct_absorption_at_589_nm_per_μm": 0, "efficiency_of_an_ideal_solar_cell_0.5_μm_thick_by_direct_absorption_percent": 0.2}, "measured": ["Measured on Ga2O3 (C2/m): electronic permittivity 3.61.", "Measured on Ga2O3 (β, C2/m): electronic permittivity 3.6.", "Measured on Ga2O3 (β, C2/m): electronic permittivity 3.57.", "Measured on Ga2O3 (C2/m): refractive index 1.88 (single crystal, at 980 nm, higher of two values).", "Measured on Ga2O3 (C2/m): refractive index 1.92 (at 589 nm).", "Measured on Ga2O3 (C2/m): refractive index 1.93.", "Measured on Ga2O3 (β, C2/m): refractive index 1.95 (at 800 nm, approximate, anisotropy very small)."], "ground_state": {"method": "r²SCAN", "program": "dft", "energy_above_hull_meV_per_atom": 87, "magnetic_order": "none"}, "notes_on_the_results": {"notes": ["Every transition is moved up by 1.08 eV, which makes the least direct gap 3.78 eV, as in HSE06. That is also its band gap.", "The transition across r²SCAN's least direct gap, at Γ, is allowed: its Kane energy 2|p|²/m is 3.03 eV, as a mean over polarisations (0.00 across c and 9.1 along c).", "Some polarisation reaches 1 per μm at 3.79 eV, and at 4.53 eV all of them do, a spread of 0.74 eV. By axis, it is first reached at 4.53 eV across c and 3.79 eV along c.", "Up to 11 eV, the mean ε₂, smoothed by 0.1 eV, has a peak of 5.9 at 10.4 eV.", "The remaining notes are on the crystal's structure and ground state.", "The crystal lies 87 meV per atom above another structure of this formula, a measured one (COD 2004987) in space group C2/m."]}, "run_times": {"this_property": ["HSE06 single point with band energies (5 atoms, 256 k-points, bands at 1 k-point): 9 s on 16 vCPUs (AMD EPYC).", "r²SCAN single point with independent-particle optics (5 atoms, 432 k-points, 36 bands, k·p interpolation between the k-points): 19 s on 4 vCPUs (AMD EPYC).", "r²SCAN single point with independent-particle optics (5 atoms, 432 k-points, 1 k-point for the optics, 8 empty bands): 6 s on 4 vCPUs (AMD EPYC).", "Together these used 4.1 vCPU-minutes."]}}